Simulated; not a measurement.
{"formula": "YNbO4", "space_group": "I4_1/amd", "property": "band gap", "method": {"name": "HSE06, without phonons or spin–orbit coupling, but for the values that name the coupling", "program": "dft"}, "caution": "The crystal's structure or ground state is in some doubt; see the notes after the results.", "values": {"band_gap_eV": 5.69, "gap_type": "direct", "valence_top_at": "Γ", "conduction_bottom_at": "Γ", "least_direct_gap_eV": 5.69, "band_gap_with_spin_orbit_eV": 5.66}, "measured": ["Measured on YNbO4 (monoclinic fergusonite, C2/c): band gap 4.55 eV (powder, UV-vis diffuse reflectance).", "Measured on YNbO4 (monoclinic fergusonite, C2/c): band gap 4.56 eV (powder, 300 K, diffuse reflectance).", "Measured on YNbO4 (C2/c): band gap 4.1 eV.", "Measured on YNbO4 (C2/c): optical gap 4.3 eV (luminescence excitation spectrum)."], "structure": {"origin_choice": 2, "cell": {"a": 7.246, "c": 6.661}, "sites": [["Y", "4a", 0, 0.75, 0.125], ["Nb", "4b", 0, 0.25, 0.375], ["O", "16h", 0, 0.0583, 0.1933]], "relaxed_in": "r²SCAN", "starting_structure": "a calculated one from the Alexandria database"}, "ground_state": {"method": "r²SCAN", "program": "dft", "energy_above_hull_meV_per_atom": 121, "band_gap_eV": 4.61, "magnetic_order": "none"}, "notes_on_the_results": {"notes": ["The gap with spin–orbit coupling is HSE06's, less the 0.03 eV that the coupling takes from the gap in r²SCAN on this structure.", "The remaining notes are on the crystal's structure and ground state.", "The crystal lies 121 meV per atom above another structure of this formula, a measured one (COD 1530910) in space group C2/c."], "on_the_method": {"known_error": "In our tests on 35 oxides of early transition metals to which it gave over 4 eV, HSE06's gap was always wider than the measured one, mostly an edge of absorption, by 1.0 eV on average."}}, "run_times": {"this_property": ["HSE06 single point with band energies (12 atoms, 3×3×3 k-mesh, bands at 4 k-points): 9 s on 16 vCPUs (AMD EPYC).", "r²SCAN+SOC single point with band energies (12 atoms, 4×4×4 k-mesh, with a search for the band edges over many further k-points): 8 s on 16 vCPUs (Intel Xeon).", "Together these used 4.5 vCPU-minutes.", "Of these, the runs added for a study of the band edges with spin–orbit coupling (methods run: r²SCAN+SOC) used 2.1 vCPU-minutes.", "A calculation may also rest on runs that weren't added for it."]}}